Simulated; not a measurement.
{"material": "amorphous C₆₀N₂₀Si₂₀ at 2.178 g/cm³", "family": "covalent amorphous films", "design": {"base": "C", "second": "N", "second_percent": 20, "third": "Si", "third_percent": 20, "fourth": null, "fourth_percent": 0, "packing": 69}, "method": "VASP, version 6.6.1. Learned potentials (NEP89, and with Si also a NEP fitted to PBEsol) cool six melts of 100 to 155 atoms at the design's density, with springs that keep H₂, N₂ and O₂ from forming, and with Si also keep O from bonding to C or H. Each melt is cooled at four rates, and PET-MAD anneals the lowest in energy of those with no crystallites or stacked layers, so a design can end amorphous only because it was cooled faster. r²SCAN+rVV10 (PAW, one k-point) relaxes each glass's atoms at 0 K, and gives its stresses under strains of 1.5%, in which the potential proposes how the ions follow. Directions in which it slides are pinned, which can raise a modulus and lower κ, and a cell over 1.6 times as stiff as the median is left out. On four cells, r²SCAN gives the spectrum of independent electrons, whose empty bands are raised by HSE06's shift, and a finite field gives ε∞ and the Born charges, for κ. Where those miss their sum rule by over 0.015 e an atom the field is run again, and one that stays over 0.1 is left out. The index is from that ε∞, with the spectrum's dispersion. A cell has no ε∞ where its r²SCAN gap at the field's one k-point is under 0.25 eV, or where ε∞ differs by over 1.4 times between axes, is over 20, or lies far above its own spectrum's sum. Each cell's numbers of atoms are rounded so that it has an even number of electrons. The random starts are fixed, so a design always gives the same cells, and designs a point or two apart often share some.", "check_against_measurements": {"summary": "Against measurements on deposited films, at their measured densities, this method's mean error, and its root-mean-square error in a change, were: Young's modulus 15% high and 31% (9 cases, and 4 with no value); index 31% high and 76% (10 cases, and 7 with no value); dielectric constant κ 4% low and 23% (13 cases, and 1 with no value). Over amorphous materials of all sorts, they were 1% high and 2% for 50 bond lengths, and 1% high and 13% for 53 coordination numbers. The index did no better than predicting no change. No formation energy or thermal conductivity was compared.", "properties": {"Young's modulus": {"bar": "missed, with an error in a change of 31%, against a bar of 22% and 143% for predicting no change", "least_change_taken_as_resolved": "37%"}, "dielectric constant κ": {"bar": "missed, with an error in a change of 23%, against a bar of 15% and 40% for predicting no change", "least_change_taken_as_resolved": "27%"}, "mean bond length": {"bar": "missed, with an error in a change of 2.7% among films, against a bar of 2% and 22% for predicting no change", "least_change_taken_as_resolved": "4%"}, "mean coordination number": {"bar": "missed, with an error in a change of 13% (15% among films), against a bar of 10% and 69% for predicting no change", "least_change_taken_as_resolved": "17%"}}, "failed": {"refractive index": "an error in a change of 76%, against a bar of 3.5% and 18% for predicting no change"}}, "no_result": "Too few cells gave a relaxed glass. 5 of the 6 melts ended with crystallites or stacked layers, and are left out. Cell 2 gave no response to a field. Its gap in r²SCAN is under 0.25 eV, which is too narrow for a finite field.", "run_times": ["melt and quenches on learned NEPs in LAMMPS, and an anneal on PET-MAD-S 1.6, 6 runs (100 atoms): 4,562 to 4,703 s each on 4 vCPUs (AMD EPYC).", "r²SCAN+rVV10 relaxation in VASP (100 atoms): 348 s on 16 vCPUs (Intel Xeon).", "a step, with no result: 83 s on 16 vCPUs (AMD EPYC).", "r²SCAN+rVV10 elastic constants in VASP (100 atoms): 752 s on 16 vCPUs (AMD EPYC).", "HSE06 levels in VASP (100 atoms): 108 s on 16 vCPUs (AMD EPYC).", "r²SCAN optical spectrum in VASP (100 atoms): 313 s on 16 vCPUs (Intel Xeon)."]}